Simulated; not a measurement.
{"formula": "Y2CuAu4Al3", "space_group": "P-4m2", "property": "orbital make-up of the electronic states", "method": {"name": "r²SCAN, with Löwdin's projections of the states", "program": "our DFT code", "known_error": "In our tests on 61 crystals, our DFT code and VASP agreed within 0.05 eV on a centre and 1 point on a share nine times in ten, but another choice of orbitals often changes a share by 10 to 60% of itself, and typically moves a centre by 0.1 eV, or by 0.3 for an early metal's d and 0.7 for a metal's p."}, "notes": ["Our DFT code projects the states on free atoms' orbitals, made orthogonal by Löwdin's method, and our own script averages over energy, so counts and shares are approximate.", "A shell's centre is the mean energy of the middle 80% of its filled states, over all its element's atoms, and its marks are the means around their 10% and 90% points. Its count includes its share of the bonds, so a formally empty shell has one too.", "Energies are from the Fermi level, and states are counted down to −12 eV, or −17 for Y 4d and Al 3p. A shell may have gaps between its marks, so its centre is a mean and needn't be a level. Weight in a distant band can pull a mark far out, and the centre too.", "Densities of states are of both spins, and are converged to about 5%, except beside narrow peaks and in dips. Those at the Fermi level are averaged over about 0.1 eV, so beside a steep edge they take in its tail.", "The rest of the states lies in shells that aren't named, such as most elements' outer s, or in no orbital, as between the atoms. Most metals' empty p shells aren't projected on, so their neighbours' counts and shares take in part of that weight.", "The d shell of Y is wide enough to take in part of the neighbours' states, so its weight in the filled states and at the Fermi level can be too high.", "These states are calculated without spin–orbit coupling, which would split Au 5d."], "structure": {"cell": {"a": 4.289, "c": 10.464}, "sites": [["Y", "2g", 0, 0.5, 0.2442], ["Cu", "1a", 0, 0, 0], ["Au", "1c", 0.5, 0.5, 0.5], ["Au", "1d", 0, 0, 0.5], ["Au", "2g", 0, 0.5, 0.8657], ["Al", "1b", 0.5, 0.5, 0], ["Al", "2g", 0, 0.5, 0.6325]], "relaxed_in": "r²SCAN", "starting_structure": "a calculated one from the Alexandria database"}, "values": {"filled_shells": {"Y 4d": {"electrons_per_atom": 2.0, "centre_eV": -2.32, "lower_mark_eV": -6.5, "upper_mark_eV": -0.2}, "Cu 3d": {"electrons_per_atom": 9.7, "centre_eV": -2.56, "lower_mark_eV": -4.2, "upper_mark_eV": -1.9}, "Au 5d": {"electrons_per_atom": 9.6, "centre_eV": -5.49, "lower_mark_eV": -6.6, "upper_mark_eV": -4.0}, "Al 3p": {"electrons_per_atom": 2.6, "centre_eV": -3.24, "lower_mark_eV": -6.8, "upper_mark_eV": -0.4}}, "states_at_the_fermi_level_per_eV_per_atom": 0.53, "mean_states_per_eV_per_atom_in_ranges_from_the_fermi_level": {"−1.5 to 0 eV": 0.49, "−0.3 to 0 eV": 0.59, "0 to 0.3 eV": 0.48, "0 to 1.5 eV": 0.39}, "shares_at_the_fermi_level_percent": {"Y 4d": 40, "Al 3p": 31, "Au 5d": 8, "Cu 3d": 3, "the rest": 18}, "states_at_the_fermi_level_per_eV_per_atom_of_its_element": {"Y 4d": 1.06, "Cu 3d": 0.15, "Au 5d": 0.1, "Al 3p": 0.55}}, "ground_state": {"method": "r²SCAN", "program": "our DFT code", "energy_above_hull_meV_per_atom": 70, "magnetic_order": "none"}, "notes_on_the_results": {"notes": ["Within 1.5 eV of the Fermi level the density of states, per eV and atom and averaged over about 0.1 eV, is highest (0.60) at −0.15 eV. Within 1.5 eV of the Fermi level it is lowest (0.32) at +1.45 eV."]}, "run_times": {"this_property": ["Our DFT code, r²SCAN single point with density of states (10 atoms, 256 k-points, 1,575-point k-mesh for the density of states): 23 s on 16 vCPUs (AMD EPYC)."]}}